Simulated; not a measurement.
{"formula": "C14H10N6", "space_group": "P-1", "property": "band gap", "method": {"name": "HSE06, without phonons or spin–orbit coupling, but for the values that name the coupling", "program": "dft", "known_error": "In our tests on crystals of molecules or rare-gas atoms, HSE06's gap was 2 to 4.6 eV narrower than our G₀W₀'s and 3.8 narrower than one measured band gap, though 0.3 above one edge of absorption."}, "notes": ["HSE06's band edges were sought on its k-mesh, at points where the ground state's bands lie at or near their edges, and where its own levels pointed to a narrower gap. So a place that symmetry doesn't fix is usually taken from those bands, and is only rough.", "Coordinates of k are in the reciprocal axes of the conventional cell."], "values": {"band_gap_eV": 4.12, "gap_type": "indirect", "valence_top_at": "zone-boundary point k = (0.5, 0, 0)", "conduction_bottom_at": "zone-boundary point k = (0, 0.5, 0)", "least_direct_gap_eV": 4.19, "least_direct_gap_at": "near k = (−0.45, 0.13, 0.24)", "band_gap_with_spin_orbit_eV": 4.12}, "structure": {"cell": {"a": 7.92, "b": 8.294, "c": 10.046, "alpha": 94.03, "beta": 106.6, "gamma": 109.68}, "sites": [["C", "2i", 0.0304, 0.2489, 0.0576], ["C", "2i", 0.1169, 0.4032, 0.8707], ["C", "2i", 0.1367, 0.9924, 0.705], ["C", "2i", 0.1561, 0.39, 0.013], ["C", "2i", 0.162, 0.7741, 0.5295], ["C", "2i", 0.2383, 0.5419, 0.8332], ["C", "2i", 0.2501, 0.9111, 0.6456], ["C", "2i", 0.2701, 0.7021, 0.477], ["C", "2i", 0.3185, 0.5166, 0.111], ["C", "2i", 0.3947, 0.6631, 0.9394], ["C", "2i", 0.4164, 0.2947, 0.5152], ["C", "2i", 0.4442, 0.0964, 0.3411], ["C", "2i", 0.4464, 0.974, 0.7104], ["C", "2i", 0.4677, 0.7687, 0.5412], ["H", "2i", -0.0077, 0.3056, 0.7924], ["H", "2i", 0.0007, 0.9728, 0.6264], ["H", "2i", 0.0085, 0.723, 0.4814], ["H", "2i", 0.2035, 0.5942, 0.3883], ["H", "2i", 0.219, 0.1309, 0.7466], ["H", "2i", 0.2151, 0.5559, 0.7238], ["H", "2i", 0.2919, 0.0471, 0.2898], ["H", "2i", 0.356, 0.5072, 0.2221], ["H", "2i", 0.4931, 0.7744, 0.915], ["H", "2i", 0.4864, 0.9196, 0.1996], ["N", "2i", 0.0538, 0.2285, 0.1915], ["N", "2i", 0.0936, 0.9157, 0.8237], ["N", "2i", 0.1267, 0.879, 0.0332], ["N", "2i", 0.2039, 0.982, 0.9563], ["N", "2i", 0.3182, 0.34, 0.5614], ["N", "2i", 0.4355, 0.6508, 0.0759]], "relaxed_in": "r²SCAN+rVV10", "starting_structure": "a measured one from the Crystallography Open Database"}, "ground_state": {"method": "r²SCAN+rVV10", "program": "dft", "energy_above_hull_meV_per_atom": 279, "band_gap_eV": 3.41, "magnetic_order": "none"}, "notes_on_the_results": {"notes": ["Spin–orbit coupling doesn't change the gap in r²SCAN on this structure, and so is taken not to change HSE06's.", "The remaining notes are on the crystal's structure and ground state.", "Its volume ends 7% smaller than in the measured structure from which it began. The calculation leaves out thermal and zero-point expansion."]}, "run_times": {"this_property": ["HSE06 single point with band energies (60 atoms, 12 k-points, bands at 9 k-points): 68 s on 16 vCPUs (Intel Xeon).", "r²SCAN single point, 2 runs (60 atoms): 6 s (18 k-points) and 19 s (80 k-points) on 16 vCPUs (AMD EPYC).", "r²SCAN single point with band energies, 3 runs (60 atoms, 18 k-points): from 10 s (bands at 45 k-points) to 39 s (bands at 91 k-points) on 16 vCPUs, summing to 72 s.", "r²SCAN+SOC single point with band energies (60 atoms, 18 k-points, with a search for the band edges over many further k-points): 23 s on 16 vCPUs (AMD EPYC).", "Together these used 50 vCPU-minutes.", "Of these, the runs added for a study of the band edges with spin–orbit coupling (methods run: r²SCAN, r²SCAN+SOC) used 32 vCPU-minutes.", "A calculation may also rest on runs that weren't added for it."]}}